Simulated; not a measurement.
{"formula": "FePO4", "space_group": "Pnma", "property": "lattice thermal conductivity", "of": {"temperature_K": 600}, "method": {"name": "the phonons' Boltzmann equation with three-phonon, four-phonon and isotope scattering but none by spins, and wave-like tunnelling between branches, on forces from r²SCAN+U", "program": "The DFT code, phono3py 4.13 and FourPhonon 1.3, with our own scripts for the force constants", "known_error": "In our test of r²SCAN near 300 K on 44 crystals that are bonded in three dimensions, it lay typically 13% above single crystals' measured values and 50% above polycrystals', and one in ten was off by a factor of 2. None of those was a metal or a magnet, or held hydrogen."}, "notes": ["The conductivity is a mean over directions, for the perfect lattice as it is at 0 K, whether or not that survives to this temperature.", "The force constants were fitted to the forces in 58 randomly displaced supercells, with Born charges found by perturbation theory with PBEsol+U, on the crystal as relaxed in that, with a U of 3.5 eV on Fe.", "The forces are those of the antiferromagnetic state that was calculated, at 0 K. Heat that the spins carry is left out, and so is their scattering of phonons. That scattering would lower the lattice's part, above all where the spins are disordered. In our test at 300 K, MnF₂, MnO and MnTe, and NiO and Fe₂O₃ with a U, came out at 0.7 to 1.4 times their measured conductivities, but Cr₂O₃ at 3.4 times.", "The strongest bonds set the cubic forces' share, which says little of a loosely held atom.", "The carriers' medians are weighted by the heat that each mode carries, and that of the free path needn't be the product of the other two. These medians follow whichever modes still carry the heat, so more scattering can raise them.", "Branches are counted from the lowest at each wavevector.", "The phonons' mesh has 315 wavevectors, and a listed mode's share of the heat is that of all its equivalent wavevectors together. The modes nearest Γ also stand for the longer waves that the mesh misses, so their shares, and those of the lowest frequencies, depend on the mesh.", "Tunnelling between branches is in the conductivity, and is left out of the shares of the heat and of the medians.", "The grains' walls are taken to scatter every phonon. The values by axis within one grain have the bulk crystal's tunnelling.", "An element's sites are numbered in the order in which the structure lists them.", "The heat capacity and the diffusivity too are the vibrations' alone.", "Wavevectors q are in the reciprocal axes of the conventional cell.", "The remaining notes are on the crystal's structure and ground state.", "In our tests on oxides, the gap in r²SCAN with a U missed measured ones by 0.5 eV on average, and was about as often too wide as too narrow.", "r²SCAN+U can choose the wrong magnetic order, or give one to a crystal that really has none."], "structure": {"cell": {"a": 9.852, "b": 5.815, "c": 4.807}, "sites": [["Fe", "4c", 0.2258, 0.25, 0.0437], ["P", "4c", 0.4055, 0.25, 0.5964], ["O", "4c", 0.0561, 0.25, 0.8407], ["O", "4c", 0.3811, 0.25, 0.2858], ["O", "8d", 0.1692, 0.5452, 0.2435]], "relaxed_in": "r²SCAN+U (U = 2.5 eV on Fe)", "starting_structure": "a measured one from the Crystallography Open Database"}, "values": {"conductivity_W_per_m_K": 4.1, "conductivity_by_axis_W_per_m_K": {"a": 4.0, "b": 3.9, "c": 4.4}, "isotopically_pure_conductivity_W_per_m_K": 4.1, "conductivity_in_100_nm_grains_W_per_m_K": 3.1, "conductivity_by_axis_within_one_100_nm_grain_W_per_m_K": {"a": 3.0, "b": 3.3, "c": 3.1}, "frequency_below_which_heat_is_carried_in_100_nm_grains_cm-1": {"50%": 87, "90%": 242}, "percent_of_heat_by_the_lowest_three_branches_in_100_nm_grains": 65, "lattice_thermal_diffusivity_mm2_per_s": 1.3, "isochoric_heat_capacity_MJ_per_m3_K": 3.13, "heat_carriers": {"median_free_path_nm": 19, "median_speed_km_per_s": 3.5, "median_lifetime_ps": 4.8, "percent_of_heat_capacity_that_carries_half_the_heat": 0.7}, "frequency_below_which_heat_is_carried_cm-1": {"50%": 70, "90%": 193}, "percent_of_heat_by_frequency_cm-1": {"0 to 50": 34, "50 to 100": 37, "100 to 150": 15, "150 to 200": 4, "200 to 250": 2, "250 to 300": 1, "300 to 350": 1, "over 350": 5}, "percent_of_heat_by_branch": {"1": 21, "2": 31, "3": 22, "4": 5, "5": 5, "6": 2, "7 to 72": 14}, "modes_that_carry_the_most_heat": [{"branch": 3, "at": "q = (0, 0, 1/9)", "equivalent_wavevectors": 2, "frequency_cm-1": 46, "speed_km_per_s": 5.7, "lifetime_ps": 31, "percent_of_heat": 5.0}, {"branch": 2, "at": "q = (1/5, 0, 1/9)", "equivalent_wavevectors": 4, "frequency_cm-1": 38, "speed_km_per_s": 3.6, "lifetime_ps": 43, "percent_of_heat": 4.6}, {"branch": 2, "at": "q = (0, 1/7, 1/9)", "equivalent_wavevectors": 4, "frequency_cm-1": 46, "speed_km_per_s": 4.0, "lifetime_ps": 22, "percent_of_heat": 3.0}, {"branch": 2, "at": "q = (0, 0, 1/9)", "equivalent_wavevectors": 2, "frequency_cm-1": 28, "speed_km_per_s": 3.6, "lifetime_ps": 40, "percent_of_heat": 2.7}, {"branch": 2, "at": "q = (1/5, 1/7, 1/9)", "equivalent_wavevectors": 8, "frequency_cm-1": 55, "speed_km_per_s": 4.2, "lifetime_ps": 9.1, "percent_of_heat": 2.4}, {"branch": 2, "at": "q = (1/5, 1/7, 0)", "equivalent_wavevectors": 4, "frequency_cm-1": 47, "speed_km_per_s": 4.4, "lifetime_ps": 14, "percent_of_heat": 2.3}, {"branch": 3, "at": "q = (1/5, 0, 1/9)", "equivalent_wavevectors": 4, "frequency_cm-1": 60, "speed_km_per_s": 5.1, "lifetime_ps": 10, "percent_of_heat": 2.2}, {"branch": 1, "at": "q = (1/5, 1/7, 1/9)", "equivalent_wavevectors": 8, "frequency_cm-1": 48, "speed_km_per_s": 3.5, "lifetime_ps": 11, "percent_of_heat": 2.1}], "heat_capacity_weighted_anharmonic_linewidth_percent_of_frequency": 3.6, "cubic_forces_at_classical_thermal_displacements_percent_of_harmonic": 18, "four_phonon_percent_of_heat_carrying_phonons_scattering": 10, "tunnelling_percent_of_conductivity": 12}, "ground_state": {"method": "r²SCAN+U", "program": "dft", "energy_above_hull_meV_per_atom": 0, "magnetic_order": "antiferromagnetic"}, "notes_on_the_results": {"notes": ["The conductivity would be 11% higher without four-phonon scattering, and unchanged in the relaxation-time approximation.", "Our own correction for the longest sound waves, which phono3py's mesh samples poorly, gives 13% of the conductivity.", "Tunnelling isn't calculated again for the mean values without four-phonon scattering, with one isotope of each element and in grains, but is held at 0.48 W/(m K).", "By the fitted force constants, the lowest optical mode at Γ is 73 cm⁻¹, moving the atoms mostly along c, with 42% of its kinetic energy on O (28% on O3 and 12% on O2), 39% on Fe and 19% on P; and the lowest mode of the waves that double the cell, at q = (1/2, 0, 0), is 50 cm⁻¹, moving the atoms mostly along c, with 41% of its kinetic energy on O (24% on O3 and 11% on O2), 38% on Fe and 20% on P.", "A separate calculation of its harmonic spectrum, by frozen waves, found no imaginary mode at its own wavevectors."]}, "run_times": {"this_property": ["Drawing of randomly displaced supercells: 3 s on 4 vCPUs (AMD EPYC).", "r²SCAN+U single point, 62 runs (spin-polarised): from 21 s (72 atoms, 2×2×2 k-mesh) to 94 s (120 atoms, 6 k-points) on 16 vCPUs (AMD EPYC), summing to 37 min.", "PBEsol+U single point (24 atoms, 36 k-points, spin-polarised): 23 s on 4 vCPUs (AMD EPYC).", "PBEsol+U single point (24 atoms, 144 k-points, spin-polarised): 25 s on 16 vCPUs (AMD EPYC).", "PBEsol+U relaxation (24 atoms, 36 k-points, spin-polarised, 7 steps): 26 s on 16 vCPUs (AMD EPYC).", "PBEsol+U single point with band energies, 3 runs (24 atoms, 144 k-points, spin-polarised): from 25 s (bands at 7 k-points) to 55 s (bands at 72 k-points) on 16 vCPUs (AMD EPYC), summing to 1.8 min.", "PBEsol+U DFPT permittivity and Born charges with their ground state (24 atoms, 48 k-points, 192-point k-mesh for the field's response in a reduced basis, spin-polarised): 3.8 min on 16 vCPUs (AMD EPYC).", "phono3py and FourPhonon, phonon Boltzmann transport with three-phonon scattering and randomly sampled four-phonon processes, after a fit of force constants to given forces (24 atoms, 315 three-phonon q-points): 5.0 min on 16 vCPUs (AMD EPYC).", "Together these used 13 vCPU-hours."]}}